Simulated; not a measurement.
{"formula": "CsKZrSe3", "space_group": "C2/c", "property": "band gap", "method": {"name": "HSE06, without phonons or spin–orbit coupling, but for the values that name the coupling", "program": "dft", "known_error": "In our tests on 150 semiconductors to which it gave 1 to 4 eV, HSE06 missed the measured gap by 0.3 eV on average, and was up to about 1 eV too narrow in ionic ones."}, "notes": ["HSE06's band edges were sought on its k-mesh, at points where the ground state's bands lie at or near their edges, and where its own levels pointed to a narrower gap. So a place that symmetry doesn't fix is usually taken from those bands, and is only rough.", "Coordinates of k are in the reciprocal axes of the conventional cell."], "values": {"band_gap_eV": 2.4, "gap_type": "indirect", "valence_top_at": "Γ", "conduction_bottom_at": "near k = (0.24, 1, 0.3)", "least_direct_gap_eV": 2.56, "least_direct_gap_at": "zone-boundary point k = (0, 1, 0)", "band_gap_with_spin_orbit_eV": 2.39}, "structure": {"cell": {"a": 7.657, "b": 15.474, "c": 7.197, "beta": 104.1}, "sites": [["Cs", "4e", 0, 0.254, 0.25], ["K", "4e", 0, 0.5893, 0.25], ["Zr", "4e", 0, 0.9527, 0.25], ["Se", "4e", 0, 0.7911, 0.25], ["Se", "8f", 0.2222, 0.0445, 0.5053]], "relaxed_in": "r²SCAN+rVV10", "starting_structure": "a calculated one from the Alexandria database"}, "ground_state": {"method": "r²SCAN+rVV10", "program": "dft", "energy_above_hull_meV_per_atom": 26, "band_gap_eV": 1.91, "magnetic_order": "none"}, "notes_on_the_results": {"notes": ["The gap with spin–orbit coupling is HSE06's, less the 0.01 eV that the coupling takes from the gap in r²SCAN on this structure."]}, "run_times": {"this_property": ["HSE06 single point with band energies (12 atoms, 24 k-points, bands at 4 k-points): 40 s on 16 vCPUs (Intel Xeon).", "r²SCAN single point, 2 runs (12 atoms): 21 s (24 k-points) and 48 s (96 k-points) on 4 vCPUs (Intel Xeon).", "r²SCAN single point with band energies, 2 runs (12 atoms, 24 k-points): 6 s (bands at 40 k-points) and 20 s (bands at 81 k-points) on 16 vCPUs.", "r²SCAN+SOC single point with band energies (12 atoms, 24 k-points, with a search for the band edges over many further k-points): 17 s on 16 vCPUs (AMD EPYC).", "Together these used 27 vCPU-minutes.", "Of these, the runs added for a study of the band edges with spin–orbit coupling (methods run: r²SCAN, r²SCAN+SOC) used 16 vCPU-minutes.", "A calculation may also rest on runs that weren't added for it."]}}